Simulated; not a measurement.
{"series": "Crystals of M(C12H13)(C5Me5) (C12H13 is CC1(C)C=CC=C2C=CC=C[C-]21; C5Me5 is Cc1c(C)c(C)[c-](C)c1C)", "what_changes": "the metal M, or the crystal's form", "about": "These values are gathered from the members' own records, and the series may have further members that aren't given here. A pair of members is compared in the methods that have both. The methods disagree on it if two put it in opposite orders, each by more than any stated margin, and it's otherwise too close to tell if one is within that margin. Signs are counted likewise. A percentage is null where the mean size is within the margin. Agreement between methods doesn't show that they're right.", "quantities": [{"quantity": "the static energy of sublimation, in kJ/mol", "methods_and_checks": ["Plane-wave PAW DFT in VASP 6.6.1, at 520 eV, without spin–orbit coupling. rev-vdW-DF2 relaxed the crystal, with its cell and in its starting symmetry unless a mode at Γ proved clearly unstable, and the free molecule. r²SCAN-D4, r²SCAN+rVV10 and, in all but the dearest crystals, PBE0-D4 are single points on those structures. The compound is taken to stay this crystal and to evaporate whole: melting, other crystal forms, the loss of a ligand and decomposition weren't calculated, so a value doesn't show that it can be sublimed. In a check against measurements, rev-vdW-DF2 met our marks for enthalpies and temperatures, but missed our mark for changes between like compounds. They're mostly halides, carbonyls, cyclopentadienyls and β-diketonates, with no amide or alkoxide. Some vibrations, single points and gases' shapes were redone after its first scores. On 69 measured crystals the enthalpy's mean error was 13% in rev-vdW-DF2, 13% in r²SCAN-D4, 19% in r²SCAN+rVV10 and 11% in PBE0-D4, with biases of +8%, +3%, +17% and +3%. Part of that is the measurements', as two of one compound differ by 13% on average, in the 39 that have several. In rev-vdW-DF2 the change between 92 like pairs was off by 14 kJ/mol (81% of its mean size), with the right sign in 40 of the 53 changes of 10 kJ/mol or more. On 29, the kelvins at which a measured pressure is reached were off by 8%, 12%, 8% and 12%, in that order of methods, and the pressures by a mean 1.0, 1.6, 1.0 and 1.7 powers of ten. For the 16 metal-organics, hypothetical packings included, log10 of the calculated pressure over the measured one averaged +1.2, +1.9, +0.1 and +2.4, and 9 M(acac)3's entropies of sublimation were 12 to 20% too high, which r²SCAN+rVV10's high enthalpies offset. Hypothetical packings were off by 24% in 25 enthalpies and 15% in 6 temperatures, in rev-vdW-DF2. The worst temperature, ZrBr4's, was off by -44%."], "members": [{"member": "Ru(C12H13)(C5Me5) in P2_1/c, COD 4081548", "rev-vdW-DF2": 115.1, "r²SCAN-D4": 101.9, "r²SCAN+rVV10": 120.2, "PBE0-D4": 97.8}, {"member": "Os(C12H13)(C5Me5) in P2_1/c, hypothetical, packed as its analogue in COD 4081548", "rev-vdW-DF2": 116.1, "r²SCAN-D4": 103.2, "r²SCAN+rVV10": 121.2, "PBE0-D4": 99.9}], "agreement": {"margin": 2.0, "all methods": {"on_each_member's_sign": {"agree": 2, "disagree": 0}, "on_each_pair's_order": {"agree": 0, "disagree": 0, "too_close_to_tell": 1}}, "r²SCAN-D4 against rev-vdW-DF2": {"on_each_member's_sign": {"agree": 2, "disagree": 0}, "on_each_pair's_order": {"agree": 0, "disagree": 0, "too_close_to_tell": 1}, "mean_difference": -13.0, "mean_absolute_difference_as_percent_of_the_mean_size": 11.3, "mean_absolute_difference_in_changes_between_members_as_percent_of_their_mean_size": null}, "r²SCAN+rVV10 against rev-vdW-DF2": {"on_each_member's_sign": {"agree": 2, "disagree": 0}, "on_each_pair's_order": {"agree": 0, "disagree": 0, "too_close_to_tell": 1}, "mean_difference": 5.1, "mean_absolute_difference_as_percent_of_the_mean_size": 4.4, "mean_absolute_difference_in_changes_between_members_as_percent_of_their_mean_size": null}, "PBE0-D4 against rev-vdW-DF2": {"on_each_member's_sign": {"agree": 2, "disagree": 0}, "on_each_pair's_order": {"agree": 0, "disagree": 0, "too_close_to_tell": 1}, "mean_difference": -16.7, "mean_absolute_difference_as_percent_of_the_mean_size": 14.5, "mean_absolute_difference_in_changes_between_members_as_percent_of_their_mean_size": null}}}]}